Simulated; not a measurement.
{"formula": "In2W3O12", "space_group": "Pbcn", "property": "electric field gradients and quadrupole couplings", "method": {"name": "r²SCAN", "program": "dft", "known_error": "In our tests on 74 crystals, 83 quadrupole couplings of various elements lay typically 10% from the measured ones, and within 25% four times in five, though small ones can be far off."}, "notes": ["The gradients are for atoms at rest. Vzz is the tensor's principal value of largest size. A coupling is the size of eQVzz/h, for the isotope's tabulated quadrupole moment Q (Stone, IAEA, INDC(NDS)-0833, 2021). A site's number counts its element's sites in the structure's order.", "Spin–orbit coupling is left out, which can move the gradients at and beside In and W. In our tests it moved some heavy elements' by next to nothing, and Bi's in Bi₂Se₃ by over half.", "We haven't compared a gradient at W1 and W2 with measurement, so the known error doesn't cover it.", "The remaining notes are on the crystal's structure and ground state.", "In a wide-gap oxide of Ti, V, Nb, Ta, Mo or W, the gap in r²SCAN is typically 0 to 15% below the measured edge of absorption, by our tests."], "structure": {"cell": {"a": 13.412, "b": 9.7, "c": 9.796}, "sites": [["In", "8d", 0.1191, 0.2508, 0.0362], ["W", "4c", 0, 0.5243, 0.25], ["W", "8d", 0.1453, 0.1012, 0.3791], ["O", "8d", 0.0282, 0.175, 0.4184], ["O", "8d", 0.0574, 0.3718, 0.876], ["O", "8d", 0.0924, 0.4181, 0.1742], ["O", "8d", 0.1402, 0.0798, 0.9039], ["O", "8d", 0.1736, 0.1334, 0.2049], ["O", "8d", 0.2372, 0.1749, 0.4866]], "relaxed_in": "r²SCAN", "starting_structure": "a calculated one from the Materials Project"}, "values": {"sites": {"In": {"Vzz_1e21_V_per_m2": 1.11, "asymmetry": 0.11, "Vzz_axis": "at 39° to its shortest bond (to O)", "isotope": "115In", "quadrupole_coupling_size_MHz": 20.7, "highest_NQR_line_MHz": 3.44}, "W1": {"Vzz_1e21_V_per_m2": 3.63, "asymmetry": 0.2}, "W2": {"Vzz_1e21_V_per_m2": 4.71, "asymmetry": 0.42}, "O1": {"Vzz_1e21_V_per_m2": 4.42, "asymmetry": 0.13, "isotope": "17O", "quadrupole_coupling_size_MHz": 2.73, "highest_NQR_line_MHz": 0.817}, "O2": {"Vzz_1e21_V_per_m2": 4.82, "asymmetry": 0.07, "isotope": "17O", "quadrupole_coupling_size_MHz": 2.98, "highest_NQR_line_MHz": 0.894}, "O3": {"Vzz_1e21_V_per_m2": 4.26, "asymmetry": 0.1, "isotope": "17O", "quadrupole_coupling_size_MHz": 2.64, "highest_NQR_line_MHz": 0.79}, "O4": {"Vzz_1e21_V_per_m2": 4.58, "asymmetry": 0.09, "isotope": "17O", "quadrupole_coupling_size_MHz": 2.83, "highest_NQR_line_MHz": 0.849}, "O5": {"Vzz_1e21_V_per_m2": 4.24, "asymmetry": 0.14, "isotope": "17O", "quadrupole_coupling_size_MHz": 2.63, "highest_NQR_line_MHz": 0.785}, "O6": {"Vzz_1e21_V_per_m2": 4.74, "asymmetry": 0.07, "isotope": "17O", "quadrupole_coupling_size_MHz": 2.93, "highest_NQR_line_MHz": 0.879}}}, "ground_state": {"method": "r²SCAN", "program": "dft", "energy_above_hull_meV_per_atom": 9, "magnetic_order": "none"}, "notes_on_the_results": {"notes": ["Among the atoms of In, Vzz lies along 4 different directions.", "By Löwdin's projections, In's p orbital along the axis of Vzz holds 0.37 electrons, and the two across it 0.38 each on average. These counts move charge from anions to cations, so they compare only between sites with like neighbours, and to about 0.03 electron. In our tests an imbalance of under 0.2 electron followed the gradient poorly."]}, "run_times": {"this_property": ["r²SCAN single point with electric field gradients (68 atoms, 36 k-points): 29 s on 16 vCPUs (AMD EPYC).", "r²SCAN single point (68 atoms, 36 k-points): 62 s on 16 vCPUs (AMD EPYC).", "Together these used 24 vCPU-minutes."]}}